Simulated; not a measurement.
{"formula": "RbNa2BO3", "space_group": "Pmmn", "property": "point defect", "of": {"defect": "N on O's site", "site": ["O", "4f", 0.5398, 0.25, 0.655]}, "method": {"name": "HSE06 supercell at one k-point, with the atoms held where r²SCAN left them after a search in PBEsol, and corrected for its size", "program": "VASP 6.6.1, with our DFT code for the band gap and the permittivities, and pydefect 0.10.1 for the correction"}, "notes": ["Only the nearest neighbours are listed, so longer bonds may be left out.", "The remaining notes are on the crystal's structure and ground state.", "The gap in r²SCAN is typically 20 to 30% too narrow, by our tests."], "caution": "Some of these results are doubtful; see the notes after them.", "structure": {"origin_choice": 2, "cell": {"a": 5.668, "b": 6.084, "c": 5.526}, "sites": [["Rb", "2a", 0.25, 0.25, 0.1104], ["Na", "4e", 0.25, 0.5187, 0.6343], ["B", "2b", 0.25, 0.75, 0.2133], ["O", "2b", 0.25, 0.75, 0.9639], ["O", "4f", 0.5398, 0.25, 0.655]], "relaxed_in": "r²SCAN", "starting_structure": "a measured one from the Crystallography Open Database"}, "values": {"host_band_gap_eV": 4.85, "stable_charges": [0, -1], "further_charges_may_be_stable": true, "transition_levels": [{"charges": "0/-1", "above_valence_band_eV": 3.12, "below_conduction_band_eV": 1.73}]}, "ground_state": {"method": "r²SCAN", "program": "our DFT code", "energy_above_hull_meV_per_atom": 0, "magnetic_order": "none"}, "notes_on_the_results": {"notes": ["Charges from +1 to −1 were calculated, in a supercell of 56 atoms whose images lie 10.0 Å apart. There, at one mean-value k-point, away from Γ, VASP relaxed ten defect structures with PBEsol, and then, with r²SCAN, the best at each charge that the defect held. A relaxation stops, often at its first step in the second functional, once it is predicted to gain under 4 meV more in the first or 8 meV in the second, and that gain is counted. One that runs out of steps may have up to 50 meV left. The size correction (after Kumagai and Oba) uses a static permittivity of 6.0 to 7.1 by axis. Of two sites it is on the one that is lowest at a charge of −1, by 0.18 eV in PBEsol. Its other charges were started only there, and on another site its levels may differ.", "VASP then ran HSE06 on three of the defect's structures and on the perfect cell, with the atoms held. Those are the states that were stable in r²SCAN or might become so, and the hybrid hasn't tested any other charge. The valence-band top is the perfect cell's highest level, moved by r²SCAN's step from its k-point to the true top, and the gap of 4.9 eV is HSE06's by our DFT code.", "The study in r²SCAN has these doubts. At a charge of +1, but for the move of the valence-band top to HSE06's, holes are bound hardly more deeply than in the perfect crystal, if at all, and may lie on the host. So that charge isn't counted. Whether a charge more positive than 0 is stable isn't known, since that turns on an energy that this method can't give. The hybrid ran only on its structures, so a level beside a charge of +1 isn't settled here either.", "As the Fermi level rises through the gap, the defect's charge goes from 0 to −1. (0/−1) lies 3.12 eV above the valence-band top and 1.73 eV below the conduction-band bottom. No positive state was found to be stable in the gap.", "Counting from the valence-band top, the study from r²SCAN's energies, in the same gap, has (+1/0) at 0.00 eV; (0/−1) at 3.15 eV. Not all of that study's levels are settled.", "At a charge of −1, it has 1 B at 1.41 Å, where O had 1 B at 1.40 Å. At a charge of 0, with one unpaired electron and 76% of the atoms' spin on one N, it has 1 B at 1.43 Å, where O had 1 B at 1.40 Å.", "HSE06 often makes so wide a gap too narrow, by a few tenths of an eV or, in the widest, by over 2 eV, so levels may lie further from one edge or both than is given, and one just inside the true gap may be missed."], "on_the_method": {"known_error": "Only two deep acceptors' levels were checked, which were 0.06 and 0.13 eV deeper than measured."}}, "run_times": {"this_property": ["Our DFT code, r²SCAN single point (14 atoms, 54 k-points): 8 s on 4 vCPUs (AMD EPYC).", "Our DFT code, HSE06 single point (14 atoms, 36 k-points): 22 s on 16 vCPUs (AMD EPYC).", "Our DFT code, r²SCAN single point with band energies (14 atoms, 108 k-points, bands at 4 k-points): 9 s on 4 vCPUs (AMD EPYC).", "Our DFT code, r²SCAN DFPT Γ-point phonons, permittivity and Born charges with their ground state (14 atoms, 54 k-points, further k-points of its own for the field's response): 25 s on 16 vCPUs (AMD EPYC).", "pydefect, finite-size charge corrections, 11 runs: 2 to 3 s each on 4 vCPUs (AMD EPYC), summing to 26 s.", "Its runs, timed or not, include those on the perfect crystal, and the semilocal search for the defect's structures."]}}